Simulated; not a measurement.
{"formula": "Sr4V3O10", "space_group": "Immm", "property": "phonon spectrum", "method": {"name": "harmonic phonons by finite displacements in r²SCAN+U", "program": "Our DFT code for the forces and phonopy 4.13 for the interpolation, with our own scripts for the force constants and sums", "known_error": "In our tests of r²SCAN, 11 of 136 crystals with a measured structure had an imaginary mode, and in 7 crystals whose lowest mode was at 20i to 73i cm⁻¹, VASP's lay within 9 cm⁻¹ of it."}, "notes": ["The force constants are from frozen waves at 6 distinct wavevectors, on a superlattice that is at least 7 Å across. One 10.5 Å across wasn't run, since it might have passed our limits on one calculation's memory, time or number of runs.", "The k-mesh stands for a supercell 38 Å across, and not the 48 or more that we aim at in a metal, to keep within our limits on one calculation's memory and time.", "Its magnetic state has less symmetry than its space group, as has any distortion that comes with it, which can split modes, and where it makes two kinds of one named point, the softer is listed.", "The electrons are smeared by 0.15 eV, which weakens any anomaly that comes from the Fermi surface.", "The zone's boundary is listed only where a wave doubles the cell.", "r²SCAN can invent an imaginary mode in a magnetic metal: in our test it gave a stable ferromagnet (hcp Co) a large one, in two programs.", "The k-points can move a metal's low modes far: in our tests a denser mesh raised one by half in one metal, and made a large imaginary one real in another.", "The spectrum is that of this magnetic state, and weak moments that the real metal lacks could hide an instability.", "The dispersion's lines are in the reciprocal axes of the conventional cell, and run from Γ up to the wave that doubles the primitive cell. A point with * is interpolated, which is least sure for the lowest branches, and can make a real mode imaginary. On a superlattice under 10 Å across, a low mode with * can be off by half or more, as one was in our test of HfVGe. The moments make some equivalent directions unlike. Each line is only one of those, and its indices don't say which.", "A negative frequency is an imaginary one.", "Wavevectors q are in the reciprocal axes of the conventional cell.", "The remaining notes are on the crystal's structure and ground state.", "r²SCAN+U can choose the wrong magnetic order, or give one to a crystal that really has none.", "A U can give moments to a compound with one d electron that really has none, as it does the metal SrVO₃, and VO₂, whose ions really pair.", "With a U, an order of the d orbitals can distort a crystal far more than it really does."], "caution": "Some of these results are doubtful; see the notes after them.", "structure": {"cell": {"a": 3.845, "b": 3.898, "c": 27.657}, "sites": [["Sr", "4i", 0, 0, 0.2988], ["Sr", "4i", 0, 0, 0.4307], ["V", "2a", 0, 0, 0], ["V", "4i", 0, 0, 0.1389], ["O", "2b", 0, 0.5, 0.5], ["O", "2d", 0.5, 0, 0.5], ["O", "4i", 0, 0, 0.0718], ["O", "4i", 0, 0, 0.2078], ["O", "4j", 0.5, 0, 0.1389], ["O", "4j", 0.5, 0, 0.3609]], "relaxed_in": "r²SCAN+U (U = 1 eV on V)", "starting_structure": "a calculated one from the Materials Project"}, "values": {"has_imaginary_modes": true, "most_imaginary_frequency_cm-1": -498, "most_imaginary_at": "q = (1/2, 1/2, 0)", "highest_frequency_cm-1": 659, "optical_frequencies_at_gamma_cm-1": [70, 71, 90, 91, 114, 117, 140, 145, 152, 152, 177, 177, 178, 179, 185, 187, 196, 205, 210, 216, 229, 232, 259, 263, 314, 318, 318, 320, 320, 335, 336, 336, 347, 349, 350, 352, 466, 491, 512, 519, 524, 531, 542, 552, 556, 606, 606, 622], "frequencies_at_zone_boundary_cm-1": {"q = (1/2, 1/2, 0)": [-498, 100, 108, 112, 115, 121, 121, 123, 131, 137, 138, 138, 145, 154, 155, 163, 166, 166, 167, 207, 222, 245, 252, 276, 290, 314, 347, 351, 367, 388, 395, 422, 424, 432, 432, 438, 442, 457, 461, 474, 474, 476, 478, 480, 499, 512, 579, 583, 603, 654, 659], "q = (1/2, 0, 1/2)": [-379, 108, 113, 114, 117, 117, 118, 118, 121, 132, 142, 150, 151, 160, 178, 180, 182, 183, 206, 213, 238, 251, 255, 271, 276, 296, 314, 321, 332, 342, 343, 344, 348, 352, 379, 420, 426, 439, 454, 464, 481, 491, 501, 506, 513, 529, 529, 540, 543, 639, 644], "q = (0, 0, 1)": [41, 42, 49, 49, 79, 90, 99, 99, 110, 113, 154, 155, 170, 171, 176, 176, 178, 180, 188, 191, 196, 216, 222, 224, 244, 257, 265, 306, 317, 318, 322, 323, 335, 336, 339, 347, 351, 352, 383, 455, 502, 503, 519, 524, 531, 542, 552, 556, 605, 606, 618], "q = (0, 1/2, 1/2)": [105, 109, 110, 112, 118, 118, 119, 124, 132, 138, 139, 151, 153, 172, 184, 202, 202, 212, 234, 242, 245, 245, 276, 281, 296, 302, 317, 328, 335, 336, 343, 345, 347, 365, 417, 430, 447, 450, 464, 472, 490, 505, 524, 535, 538, 538, 544, 544, 622, 627, 641]}, "dispersion_cm-1": {"(ζ, 0, 0)": {"ζ = 0": [0, 0, 0, 70, 71, 90, 91, 114, 117, 140, 145, 152, 153, 177, 177, 178, 179, 185, 187, 196, 205, 210, 216, 229, 232, 259, 263, 314, 318, 318, 320, 320, 335, 336, 336, 347, 349, 350, 352, 466, 491, 512, 519, 524, 531, 542, 552, 556, 605, 606, 622], "ζ = 1/2*": [-379, 108, 113, 114, 118, 118, 118, 118, 121, 131, 146, 147, 152, 160, 172, 182, 183, 187, 206, 212, 238, 252, 252, 271, 277, 298, 313, 321, 332, 342, 343, 343, 348, 352, 380, 418, 432, 436, 454, 465, 481, 490, 501, 506, 513, 528, 532, 538, 544, 639, 644], "ζ = 1": [41, 42, 49, 49, 79, 90, 99, 99, 110, 113, 154, 155, 170, 171, 176, 176, 178, 180, 188, 191, 196, 216, 222, 224, 244, 257, 265, 306, 317, 318, 322, 323, 335, 336, 339, 347, 351, 352, 383, 455, 502, 503, 519, 524, 531, 542, 552, 556, 605, 606, 618]}, "(0, ζ, 0)": {"ζ = 0": [0, 0, 0, 70, 71, 90, 91, 114, 117, 140, 145, 152, 153, 177, 177, 178, 179, 185, 187, 196, 205, 210, 216, 229, 232, 259, 263, 314, 318, 318, 320, 320, 335, 336, 336, 347, 349, 350, 352, 466, 491, 512, 519, 524, 531, 542, 552, 556, 605, 606, 622], "ζ = 1/2*": [105, 109, 110, 112, 118, 118, 119, 124, 130, 137, 143, 147, 154, 171, 186, 203, 203, 212, 234, 241, 244, 245, 277, 281, 296, 302, 317, 328, 336, 336, 343, 344, 345, 367, 415, 435, 440, 453, 465, 472, 489, 506, 525, 535, 538, 538, 542, 546, 622, 627, 641], "ζ = 1": [41, 42, 49, 49, 79, 90, 99, 99, 110, 113, 154, 155, 170, 171, 176, 176, 178, 180, 188, 191, 196, 216, 222, 224, 244, 257, 265, 306, 317, 318, 322, 323, 335, 336, 339, 347, 351, 352, 383, 455, 502, 503, 519, 524, 531, 542, 552, 556, 605, 606, 618]}, "(0, 0, ζ)": {"ζ = 0": [0, 0, 0, 70, 71, 90, 91, 114, 117, 140, 145, 152, 153, 177, 177, 178, 179, 185, 187, 196, 205, 210, 216, 229, 232, 259, 263, 314, 318, 318, 320, 320, 335, 336, 336, 347, 349, 350, 352, 466, 491, 512, 519, 524, 531, 542, 552, 556, 605, 606, 622], "ζ = 1/2*": [23, 24, 44, 62, 63, 95, 95, 112, 115, 118, 153, 153, 159, 176, 177, 178, 179, 180, 189, 196, 196, 218, 219, 220, 240, 258, 264, 309, 318, 318, 322, 322, 335, 336, 339, 347, 350, 352, 364, 461, 496, 509, 519, 524, 531, 542, 552, 556, 605, 606, 620], "ζ = 1": [41, 42, 49, 49, 79, 90, 99, 99, 110, 113, 154, 155, 170, 171, 176, 176, 178, 180, 188, 191, 196, 216, 222, 224, 244, 257, 265, 306, 317, 318, 322, 323, 335, 336, 339, 347, 351, 352, 383, 455, 502, 503, 519, 524, 531, 542, 552, 556, 605, 606, 618]}}, "density_of_states": {"bin_width_cm-1": 40, "percent_of_modes": [0, 1, 11, 11, 8, 8, 8, 5, 9, 6, 6, 5, 6, 6, 2, 3, 1], "percent_imaginary": 1.2}, "mean_frequency_cm-1": null, "zero_point_energy_meV_per_atom": null, "vibrational_entropy_J_per_K_mol_atoms": null, "isochoric_heat_capacity_J_per_K_mol_atoms": null}, "ground_state": {"method": "r²SCAN+U", "program": "our DFT code", "energy_above_hull_meV_per_atom": 10, "magnetic_order": "antiferromagnetic", "kind_of_order_is_decided_in_this_method": false}, "notes_on_the_results": {"notes": ["The imaginary modes weren't calculated again with more k-points, although too few can make one where the bands are steep.", "There are imaginary modes at 2 of the 6 wavevectors that were calculated. The lowest calculated mode is 498i cm⁻¹ at q = (1/2, 1/2, 0). It has 95% of its kinetic energy on O, and moves the atoms mostly along a. O moves furthest. So the crystal, as calculated, would distort at 0 K.", "The sums over the modes don't count as values, since they need every mode to be real. With every imaginary mode, which is 1.2% of all, taken as a real one of the same size, the sums over the zone give a mean frequency of 311 cm⁻¹, a zero-point energy of 57.9 meV per atom, and at 298 K an entropy of 21.4 and a heat capacity of 20.2 J/(K·mol of atoms).", "It's calculated as a metal, without LO–TO splitting, so if the real crystal has a gap, the top of each band of modes may be too low.", "The forces are those of its calculated antiferromagnetic order at 0 K.", "Its d or f orbitals are ordered, and how its modes split depends on which of their states the search found.", "The remaining notes are on the crystal's structure and ground state.", "The crystal's structure is within 0.1 Å of space group I4/mmm.", "The crystal's relaxation began in space group I4/mmm with 17 atoms in the primitive cell, and didn't keep that symmetry.", "The magnetic order is undecided, since the states that were compared may fill their orbitals differently.", "The crystal comes out as a metal with its U, which suits insulators: a U favours moments, and an order of charges or orbitals that would open a gap can be missed."]}, "run_times": {"this_property": ["Our DFT code, r²SCAN+U single point, 151 runs (spin-polarised): from 72 s (34 atoms, 100 k-points) to 23 min (68 atoms, 50 k-points) on 16 vCPUs, summing to 13 h.", "phonopy, phonon spectrum and thermal properties from given force constants (17 atoms): 3 s on 4 vCPUs (AMD EPYC).", "phonopy, phonon density of states from given force constants (17 atoms): 2 s on 4 vCPUs (AMD EPYC).", "phonopy, phonon dispersion from given force constants (17 atoms): 2 s on 4 vCPUs (AMD EPYC).", "Together these used 211 vCPU-hours."]}}